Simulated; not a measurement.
{"formula": "Cu2MnSnS4", "space_group": "I-42m", "property": "magnetic ground state among collinear orders", "method": {"name": "r²SCAN", "program": "dft", "known_error": "On insulators without a U in our tests, it told rightly whether a magnet has a net moment or is an antiferromagnet in 124 of 135, missed measured ordered moments by 0.4 μB on average, and gave an order to 9 of 22 that really have none."}, "notes": ["The moments are spins alone, and a site's is that within a sphere whose radius is about 0.4 of its atom's shortest bond.", "The values with spin–orbit coupling rest on a further run, with no atom moved and the spins started along c. All the others leave it out."], "caution": "Some of these results are doubtful; see the notes after them.", "values": {"magnetic_order": "antiferromagnetic", "kind_of_order_is_decided_in_this_method": true, "net_moment_μB_per_formula_unit": 0.0, "site_moments_μB": {"Mn": [4.15, -4.15]}, "with_spin_orbit": {"sizes_of_spin_moments_μB": {"Mn": 4.15}}, "without_it_on_the_same_k_points": {"sizes_of_spin_moments_μB": {"Mn": 4.15}}, "list_of_orders": [{"order": "the ground state's order (spins opposed in half of the Mn–Mn pairs at 5.48 Å and half at 6.65 Å)", "energy_meV_per_magnetic_atom": -12.0}, {"order": "spins opposed in all of the Mn–Mn pairs at 5.48 Å and half at 6.65 Å", "energy_meV_per_magnetic_atom": -4.9}, {"order": "spins opposed in none of the Mn–Mn pairs at 5.48 Å and all at 6.65 Å", "energy_meV_per_magnetic_atom": -2.4}, {"order": "parallel spins", "energy_meV_per_magnetic_atom": 0}]}, "measured": ["The measured magnetic order of its Mn atoms is antiferromagnetic, with k = (1/2, 0, 1/2), at 2 K, by neutron diffraction, on a single crystal (Fries et al., Physical Review B, 1997).", "The measured ordered moment of its Mn atoms is 4.28 μB, at 2 K, by neutron diffraction, on a single crystal (Fries et al., Physical Review B, 1997).", "A real order can be non-collinear, or repeat over a longer distance than any of the few arrangements that are calculated.", "An ordered moment that is measured by neutrons includes the orbital part, and in an antiferromagnet is lowered by zero-point fluctuations of the spins, while a calculated one is the spin within a sphere.", "Measured: saturation moment per atom 0.5875 μB (in a saturating field, 1.4 K, vibrating-sample magnetometry)."], "structure": {"cell": {"a": 5.484, "c": 10.808}, "sites": [["Cu", "4d", 0, 0.5, 0.25], ["Mn", "2a", 0, 0, 0], ["Sn", "2b", 0, 0, 0.5], ["S", "8i", 0.2481, 0.2481, 0.1349]], "relaxed_in": "r²SCAN", "starting_structure": "a calculated one from the Materials Project"}, "ground_state": {"method": "r²SCAN", "program": "dft", "energy_above_hull_meV_per_atom": 7}, "notes_on_the_results": {"notes": ["By their coarse meshes of k-points, the list's energies can be several meV off.", "Spins are opposed in half of the Mn–Mn pairs at 5.48 Å and in half at 6.65 Å. The spins form alternating (101) layers, 4.9 Å apart.", "This is the lowest state found from four collinear starts. The list's distances and energies, per Mn, are from rougher runs with fewer k-points, on the structure relaxed from parallel spins. With the full k-points, and relaxed only where that promised a gain, this state lies 11.2 meV per Mn below parallel spins.", "Without a U, the gap in r²SCAN of a compound with moments on an open d shell can be several times too narrow."]}}